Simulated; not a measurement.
{"formula": "PtTeBr2", "space_group": "P-1", "property": "Bader charges", "method": {"name": "r²SCAN+rVV10, with Bader's analysis of the density", "program": "our DFT code", "known_error": "In our tests on over 100 crystals, our DFT code's and VASP's mean charges of an element differed by 0.01 e in the median, and by about 0.3 e at most, in perchlorates, where our DFT code's match a calculation with all the electrons."}, "notes": ["Sites are numbered by element in the order of the structure's list, and are given only where an element's atoms differ by 0.05 e or more.", "A Bader charge is not an oxidation state: in a salt it's usually smaller, and in an alloy it also counts how the atoms share the space.", "Our own script averages the atoms' charges, and gives any maximum of the density on a bond between two like atoms of a non-metal or metalloid to those atoms.", "The values leave out spin–orbit coupling."], "caution": "The crystal's structure or ground state is in some doubt; see the notes after the results.", "structure": {"cell": {"a": 4.01, "b": 6.893, "c": 8.192, "alpha": 72.47, "beta": 84.85, "gamma": 84.32}, "sites": [["Pt", "2i", 0.2262, 0.2445, 0.4967], ["Te", "2i", 0.3099, 0.9891, 0.3215], ["Br", "2i", 0.1777, 0.4796, 0.6891], ["Br", "2i", 0.3057, 0.7855, 0.9368]], "relaxed_in": "r²SCAN+rVV10", "starting_structure": "a calculated one from the Open Quantum Materials Database"}, "values": {"mean_charges_e": {"Pt": -0.14, "Te": 0.81, "Br": -0.34}, "charges_of_unlike_sites_e": {"Br1": -0.28, "Br2": -0.4}, "mean_basin_volumes_Å3": {"Pt": 21.2, "Te": 23.9, "Br": 31.1}}, "ground_state": {"method": "r²SCAN+rVV10", "program": "our DFT code", "energy_above_hull_meV_per_atom": 3, "magnetic_order": "none"}, "notes_on_the_results": {"notes": ["The remaining notes are on the crystal's structure and ground state.", "In our tests on compounds of Rh, Ir, Pd, Pt or Au with oxygen or a halogen, so narrow a gap in r²SCAN+rVV10 was typically 45 to 65% narrower than HSE06's, which may itself be too wide."]}, "run_times": {"this_property": ["Our DFT code, r²SCAN+rVV10 single point with Bader charges (8 atoms, 192 k-points): 23 s on 16 vCPUs (Intel Xeon)."]}}